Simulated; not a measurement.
{"formula": "Ba6Au5", "space_group": "Immm", "property": "Bader charges", "method": {"name": "r²SCAN, with Bader's analysis of the density", "program": "our DFT code", "known_error": "In our tests on over 100 crystals, our DFT code's and VASP's mean charges of an element differed by 0.01 e in the median, and by about 0.3 e at most, in perchlorates, where our DFT code's match a calculation with all the electrons."}, "notes": ["Sites are numbered by element in the order of the structure's list, and are given only where an element's atoms differ by 0.05 e or more.", "A Bader charge is not an oxidation state: in a salt it's usually smaller, and in an alloy it also counts how the atoms share the space.", "Our own script averages the atoms' charges, and gives any maximum of the density on a bond between two like atoms of a non-metal or metalloid to those atoms.", "Electrons between the atoms, as in an electride, count as an atom's unless the density has a maximum there.", "The values leave out spin–orbit coupling."], "values": {"mean_charges_e": {"Ba": 1.16, "Au": -1.39}, "charges_of_unlike_sites_e": {"Au1": -1.48, "Au2": -1.29, "Au3": -1.45}, "mean_basin_volumes_Å3": {"Ba": 30.3, "Au": 39.7}}, "structure": {"cell": {"a": 5.641, "b": 7.975, "c": 16.92}, "sites": [["Ba", "4g", 0, 0.2426, 0], ["Ba", "8l", 0, 0.2535, 0.3305], ["Au", "2b", 0, 0.5, 0.5], ["Au", "4i", 0, 0, 0.167], ["Au", "4j", 0.5, 0, 0.3378]], "relaxed_in": "r²SCAN", "starting_structure": "a calculated one from the Alexandria database"}, "ground_state": {"method": "r²SCAN", "program": "our DFT code", "energy_above_hull_meV_per_atom": 21, "magnetic_order": "none"}, "run_times": {"this_property": ["Our DFT code, r²SCAN single point with Bader charges (11 atoms, 243 k-points): 38 s on 4 vCPUs (AMD EPYC)."]}}